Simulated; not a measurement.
{"formula": "BeAlSiO4(OH)", "space_group": "P2_1/c", "property": "the elastic constants, and the bulk, shear and Young's moduli", "method": {"name": "small strains, starting from the crystal as relaxed in vdW-DF3-opt2", "program": "VASP 6.6.1", "run_in": "vdW-DF3-opt2", "as_run": ["VASP strained the relaxed crystal, in vdW-DF3-opt2."], "in_general": "The cell is strained slightly along each independent direction, its atoms are relaxed, and the elastic constants are read from the stresses, in the ground state's own method and magnetic order. The moduli are Hill's means for a dense polycrystal at 0 K. They say how a perfect crystal gives at first, and nothing of when it yields or breaks. Our DFT code, VASP or ABINIT gives the forces and stresses, and our own scripts fit the constants to them. Outside our DFT code they also relax the atoms, and they correct VASP's stress for its cutoff."}, "notes": ["VASP strained the relaxed crystal, in vdW-DF3-opt2."], "structure": {"cell": {"a": 4.648, "b": 14.363, "c": 4.8, "beta": 100.2}, "sites": [["Be", "4e", 0.0435, 0.1991, 0.327], ["Al", "4e", 0.4578, 0.5555, 0.2481], ["H", "4e", 0.5151, 0.2055, 0.4816], ["Si", "4e", 0.0361, 0.6001, 0.6772], ["O", "4e", 0.029, 0.7004, 0.8447], ["O", "4e", 0.1505, 0.6227, 0.3775], ["O", "4e", 0.2623, 0.5314, 0.8818], ["O", "4e", 0.2913, 0.0536, 0.8987], ["O", "4e", 0.3806, 0.1692, 0.343]], "relaxed_in": "vdW-DF3-opt2", "starting_structure": "a measured one from the Crystallography Open Database"}, "values": {"bulk_modulus_in_GPa": 148, "shear_modulus_in_GPa": 94, "Young's_modulus_in_GPa": 232}, "notes_on_the_results": {"notes": ["Elastic constants in GPa (atoms relaxed under strains of about 1%, x along a and y in the plane of a and b): C₁₁ = 277, C₁₂ = 83.5, C₁₃ = 98.9, C₂₂ = 242, C₂₃ = 76.0, C₃₃ = 308, C₄₄ = 103, C₅₅ = 107, C₆₆ = 76.8, C₁₅ = 15.9, C₂₅ = 15.7, C₃₅ = −8.8, C₄₆ = 12.3.", "A polycrystal, by Hill's mean: bulk modulus 148 GPa, shear modulus 93.7 GPa, Young's modulus 232 GPa, Poisson's ratio 0.24."]}, "run_times": {"this_calculation": ["The learned potential PET-OMat, finite-difference Hessian to precondition DFT's relaxation, 9 runs (36 atoms): 10 to 25 s each on 4 vCPUs (AMD EPYC), summing to 3.0 min.", "VASP, vdW-DF3-opt2 relaxation in a fixed cell for the elastic constants, 9 runs (36 atoms, 72 k-points): from 2.3 min (2 steps) to 13 min (5 steps) on 32 vCPUs, summing to 69 min.", "Together these used 37 vCPU-hours."]}}